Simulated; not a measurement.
{"formula": "Li3RhNp2Se6", "space_group": "C2/m", "property": "Mössbauer parameters", "of": {"nucleus": "237Np"}, "method": {"name": "r²SCAN", "program": "dft", "known_error": "In our tests its isomer shifts missed 6 measured ones by 6 mm/s on average, of a range of 92."}, "notes": ["The parameters are for atoms at rest. They are calculated with harder PAW data than usual. Velocities are for the γ ray of 59.54 keV. The coupling is eQVzz, for the ground level's tabulated quadrupole moment Q of +3886 mb (Stone, IAEA, INDC(NDS)-0833, 2021).", "The isomer shift is against NpAl₂, from the density at the nucleus by a straight line that is fitted to the measured shifts of 6 sites. So few sites, of which only one is in a metal, make the known error itself unsure. The one of Np(VI) was missed by 16 mm/s when it was left out of the fit. We haven't compared this nucleus's calculated couplings with measured ones.", "Spin–orbit coupling is left out, which can move the gradients at and beside Np. In our tests it moved some heavy elements' by next to nothing, and Bi's in Bi₂Se₃ by over half.", "The gradients are those of the magnetic state, whose order, uneven filling of the orbitals or slight distortion can give a site a gradient or an asymmetry that the structure's symmetry forbids.", "The remaining notes are on the crystal's structure and ground state.", "A partly filled 5f shell has several states in r²SCAN, and a calculation can end in one that is up to 0.1 eV per atom above the lowest, with another gap and another ranking of the magnetic orders.", "The ground state's moments on neptunium are the spins alone, without the orbital moments that spin–orbit coupling brings. The real moments on neptunium, and their order, may be quite different, or they may vanish.", "r²SCAN puts the filled 5f levels of neptunium too high and the empty ones too low, so the real gap may be much wider than r²SCAN's.", "The ground state's two gaps alone don't show whether spin–orbit coupling has inverted the bands.", "With spin–orbit coupling a gap in r²SCAN is usually too narrow, unless the bands are inverted, so it needn't be nearer the real one than the gap without.", "r²SCAN can choose the wrong magnetic order, or give one to a crystal that really has none."], "caution": "The crystal's structure or ground state is in some doubt; see the notes after the results.", "values": {"sites": {"Np": {"isomer_shift_mm_per_s": 19, "quadrupole_coupling_mm_per_s": null}}}, "structure": {"cell": {"a": 6.987, "b": 11.852, "c": 6.87, "beta": 108.67}, "sites": [["Li", "2a", 0, 0, 0], ["Li", "4g", 0, 0.3563, 0], ["Rh", "2d", 0, 0.5, 0.5], ["Np", "4h", 0, 0.1739, 0.5], ["Se", "4i", 0.2769, 0, 0.7336], ["Se", "8j", 0.2325, 0.3529, 0.7503]], "relaxed_in": "r²SCAN", "starting_structure": "a calculated one from the Alexandria database"}, "ground_state": {"method": "r²SCAN", "program": "dft", "energy_above_hull_meV_per_atom": 73, "magnetic_order": "ferromagnetic", "kind_of_order_is_decided_in_this_method": false}, "notes_on_the_results": {"notes": ["At Np the calculation gives a quadrupole coupling eQVzz of +19.48 mm/s, from Vzz = +9.96 along c and η = 0.59, with Vzz in 10²¹ V/m².", "No quadrupole coupling is given as a value, since the f shell may be partly filled, and this calculation can't be relied on for which of its orbitals are filled.", "No hyperfine field is given, since at Np it usually comes mostly from the 5f electrons' orbital moment, which needs spin–orbit coupling.", "The remaining notes are on the crystal's structure and ground state.", "The magnetic order is undecided, since the lowest states are too close to rank with confidence.", "The gap depends on the order: in r²SCAN and on the same k-points, another state, with opposed spins and no net moment, has a gap that is 0.09 eV wider."]}, "run_times": {"this_property": ["r²SCAN single point with electric field gradients, with its SCF unconverged, 2 runs (12 atoms, 192 k-points, spin-polarised, 800 eV cutoff): 3.8 to 22 min each on 16 vCPUs.", "r²SCAN single point with electric field gradients (12 atoms, 192 k-points, spin-polarised, 800 eV cutoff): 32 min on 16 vCPUs (Intel Xeon).", "Together these used 15 vCPU-hours."]}}